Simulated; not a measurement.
{"material": "Si₀.₉₆₈₇₅Sn₀.₀₃₁₂₅/Si₀.₆₅₆₂₅Ge₀.₃₄₃₇₅ on Si(001)", "family": "junctions of silicon, germanium and tin", "design": {"substrate": "Si", "face": "001", "first": "Si0.96875Sn0.03125", "second": "Si0.65625Ge0.34375"}, "junction": "Si₀.₉₆₈₇₅Sn₀.₀₃₁₂₅/Si₀.₆₅₆₂₅Ge₀.₃₄₃₇₅ on Si(001)", "substrate": "Si", "face": "001", "method": "VASP. Each layer is strained to the substrate's lattice and relaxed in r²SCAN+rVV10. Its band edges are HSE06's, plus the shift that spin–orbit coupling gives the valence edge in r²SCAN. A superlattice of the two, relaxed in r²SCAN, lines them up. An alloy's conduction edge is the centre of its lowest unfolded valley. Its valence edge comes from the centre of its cell's three top levels, split again by the standard three-band formula, with its parents' calculated splitting under this strain and the cell's own strength of spin–orbit coupling.", "check_against_measurements": {"summary": "Against 19 measured junctions on (001), the barrier for holes missed by 0.10 eV on average, which passed narrowly. Most were measured by only one laboratory each, 17 have pure silicon as one side, and only three differ in tin, by up to 10%. The four barriers for electrons all join silicon to alloys with at most 35% germanium, so those in germanium-rich or tin alloys are unchecked, as are junctions of germanium with its tin alloys, the (110) face and the gaps.", "properties": {"barrier for holes": {"bar": "met", "least_change_taken_as_resolved": "0.2 eV"}, "barrier for electrons": {"bar": "missed, with only four measured junctions against the six needed, though those were 0.05 eV off on average", "least_change_taken_as_resolved": "0.2 eV"}}}, "limits": "The atoms are at rest and the interfaces abrupt. Each layer is taken as coherent and uniform, whether or not it could be grown so. This method's gaps are mostly too small, by up to about 0.3 eV in cubic III–V compounds, 0.5 in cubic II–VI ones and 0.9 in ZnO, so it can close a narrow gap that is really open. Against the centre of the top levels in cells of 256 atoms, in r²SCAN without spin–orbit coupling, an alloy's valence edge was mostly within 0.04 eV, but up to 0.12 too low in alloys of very unlike anions, whose highest, partly localised level lay up to 0.18 above it. The small cell also mixes the valleys, so the conduction edge can lie 0.3 eV above the cell's lowest level, and is then uncertain by about 0.1.", "definition": "A barrier is the step in energy that a carrier meets in passing from the first layer into the second, as the mean of the superlattice's two interfaces. For electrons it is the second layer's conduction edge less the first's, and for holes the first layer's valence edge less the second's.", "barriers_eV": {"HSE06": {"electrons": 0.123, "holes": -0.205}, "HSE06 with spin–orbit coupling": {"electrons": 0.123, "holes": -0.219}}, "alignment_as_calculated": "of type II, with electrons in the first layer and holes in the second, whose edges lie 0.75 eV apart, though its smaller barrier is near enough to zero for the method's error to change the type", "first_layer": {"material": "Si0.96875Sn0.03125", "cell": "one special quasirandom structure of 32 atoms", "unstrained_a_by_Vegards_law_A": 5.466, "mean_strain_in_plane_percent": -0.62, "strain_along_growth_axis_percent": 0.43, "mean_tensile_stress_in_plane_GPa": -1.1, "mean_bond_lengths_A": {"Si–Si": 2.351, "Si–Sn": 2.512}, "band_gap_eV": {"HSE06": 1.004, "HSE06 with spin–orbit coupling": 0.971}, "HSE06_valleys_above_conduction_edge_eV": {"Δ": [0.0, 0.0, 0.08], "X": [0.11, 0.11, 0.18], "L": [1.07, 1.07, 1.07, 1.07], "Γ": [2.11]}, "splitting_of_top_two_valence_bands_from_its_parents_under_this_strain_eV": 0.039, "small_cells_own_highest_level_above_the_valence_edge_eV": 0.014, "structure_before_relaxing": {"cell_A": [[7.682, 0.0, 0.0], [0.0, 7.682, 0.0], [0.0, 0.0, 10.996]], "symbols": ["Si", "Si", "Si", "Si", "Si", "Si", "Si", "Si", "Si", "Si", "Si", "Si", "Si", "Si", "Si", "Si", "Si", "Si", "Si", "Si", "Si", "Si", "Si", "Si", "Si", "Si", "Si", "Si", "Si", "Sn", "Si", "Si"], "positions_A": [[0.0, 0.0, 0.687], [1.92, 0.0, 2.062], [1.92, 1.92, 3.436], [0.0, 1.92, 4.811], [0.0, 0.0, 6.185], [1.92, 0.0, 7.56], [1.92, 1.92, 8.934], [0.0, 1.92, 10.309], [0.0, 3.841, 0.687], [1.92, 3.841, 2.062], [1.92, 5.762, 3.436], [0.0, 5.762, 4.811], [0.0, 3.841, 6.185], [1.92, 3.841, 7.56], [1.92, 5.762, 8.934], [0.0, 5.762, 10.309], [3.841, 0.0, 0.687], [5.762, 0.0, 2.062], [5.762, 1.92, 3.436], [3.841, 1.92, 4.811], [3.841, 0.0, 6.185], [5.762, 0.0, 7.56], [5.762, 1.92, 8.934], [3.841, 1.92, 10.309], [3.841, 3.841, 0.687], [5.762, 3.841, 2.062], [5.762, 5.762, 3.436], [3.841, 5.762, 4.811], [3.841, 3.841, 6.185], [5.762, 3.841, 7.56], [5.762, 5.762, 8.934], [3.841, 5.762, 10.309]]}, "structure_after_relaxing": {"cell_A": [[7.682, 0.0, 0.0], [0.0, 7.682, 0.0], [0.0, 0.0, 10.979]], "symbols": ["Si", "Si", "Si", "Si", "Si", "Si", "Si", "Si", "Si", "Si", "Si", "Si", "Si", "Si", "Si", "Si", "Si", "Si", "Si", "Si", "Si", "Si", "Si", "Si", "Si", "Si", "Si", "Si", "Si", "Sn", "Si", "Si"], "positions_A": [[0.02, -0.0, 0.713], [1.92, -0.0, 2.059], [1.92, 1.901, 3.404], [0.018, 1.9, 4.775], [0.002, 0.0, 6.18], [1.92, -0.0, 7.548], [1.92, 1.919, 8.916], [0.02, 1.902, 10.321], [0.0, 3.841, 0.688], [1.92, 3.841, 2.058], [1.92, 5.781, 3.404], [0.018, 5.782, 4.775], [0.114, 3.841, 6.075], [1.92, 3.841, 7.541], [1.92, 5.763, 8.916], [0.02, 5.78, 10.321], [3.821, -0.0, 0.713], [5.762, -0.0, 2.06], [5.762, 1.92, 3.429], [3.823, 1.9, 4.775], [3.839, 0.0, 6.18], [5.762, 0.0, 7.556], [5.762, 1.807, 9.022], [3.821, 1.902, 10.321], [3.841, 3.841, 0.688], [5.762, 3.841, 2.059], [5.762, 5.762, 3.429], [3.823, 5.782, 4.775], [3.727, 3.841, 6.075], [5.762, 3.841, 7.548], [5.762, 5.875, 9.022], [3.821, 5.78, 10.321]]}}, "second_layer": {"material": "Si0.65625Ge0.34375", "cell": "one special quasirandom structure of 32 atoms", "unstrained_a_by_Vegards_law_A": 5.507, "mean_strain_in_plane_percent": -1.36, "strain_along_growth_axis_percent": 0.82, "mean_tensile_stress_in_plane_GPa": -2.2, "mean_bond_lengths_A": {"Ge–Ge": 2.421, "Si–Ge": 2.379, "Si–Si": 2.346}, "band_gap_eV": {"HSE06": 0.922, "HSE06 with spin–orbit coupling": 0.875}, "HSE06_valleys_above_conduction_edge_eV": {"Δ": [0.0, 0.0, 0.18], "X": [0.13, 0.13, 0.27], "L": [0.77, 0.76, 0.75, 0.77], "Γ": [2.11]}, "splitting_of_top_two_valence_bands_from_its_parents_under_this_strain_eV": 0.068, "small_cells_own_highest_level_above_the_valence_edge_eV": -0.002, "structure_before_relaxing": {"cell_A": [[7.682, 0.0, 0.0], [0.0, 7.682, 0.0], [0.0, 0.0, 11.157]], "symbols": ["Si", "Si", "Si", "Ge", "Si", "Si", "Si", "Si", "Ge", "Ge", "Ge", "Si", "Ge", "Si", "Si", "Si", "Si", "Ge", "Ge", "Si", "Si", "Si", "Si", "Ge", "Ge", "Si", "Ge", "Si", "Si", "Si", "Ge", "Si"], "positions_A": [[0.0, 0.0, 0.697], [1.92, 0.0, 2.092], [1.92, 1.92, 3.487], [0.0, 1.92, 4.881], [0.0, 0.0, 6.276], [1.92, 0.0, 7.67], [1.92, 1.92, 9.065], [0.0, 1.92, 10.46], [0.0, 3.841, 0.697], [1.92, 3.841, 2.092], [1.92, 5.762, 3.487], [0.0, 5.762, 4.881], [0.0, 3.841, 6.276], [1.92, 3.841, 7.67], [1.92, 5.762, 9.065], [0.0, 5.762, 10.46], [3.841, 0.0, 0.697], [5.762, 0.0, 2.092], [5.762, 1.92, 3.487], [3.841, 1.92, 4.881], [3.841, 0.0, 6.276], [5.762, 0.0, 7.67], [5.762, 1.92, 9.065], [3.841, 1.92, 10.46], [3.841, 3.841, 0.697], [5.762, 3.841, 2.092], [5.762, 5.762, 3.487], [3.841, 5.762, 4.881], [3.841, 3.841, 6.276], [5.762, 3.841, 7.67], [5.762, 5.762, 9.065], [3.841, 5.762, 10.46]]}, "structure_after_relaxing": {"cell_A": [[7.682, 0.0, 0.0], [0.0, 7.682, 0.0], [0.0, 0.0, 11.105]], "symbols": ["Si", "Si", "Si", "Ge", "Si", "Si", "Si", "Si", "Ge", "Ge", "Ge", "Si", "Ge", "Si", "Si", "Si", "Si", "Ge", "Ge", "Si", "Si", "Si", "Si", "Ge", "Ge", "Si", "Ge", "Si", "Si", "Si", "Ge", "Si"], "positions_A": [[0.033, 0.007, 0.662], [1.925, 0.021, 2.061], [1.949, 1.885, 3.474], [0.029, 1.89, 4.866], [0.002, -0.021, 6.277], [1.921, -0.007, 7.635], [1.9, 1.914, 8.992], [0.001, 1.896, 10.369], [-0.017, 3.835, 0.662], [1.92, 3.821, 2.112], [1.921, 5.802, 3.504], [0.0, 5.789, 4.894], [0.01, 3.862, 6.278], [1.944, 3.847, 7.666], [1.927, 5.768, 9.018], [0.028, 5.786, 10.396], [3.809, -0.02, 0.678], [5.759, -0.009, 2.031], [5.731, 1.934, 3.473], [3.812, 1.915, 4.888], [3.837, 0.006, 6.261], [5.761, 0.019, 7.609], [5.782, 1.905, 8.991], [3.841, 1.891, 10.373], [3.859, 3.864, 0.68], [5.763, 3.849, 2.083], [5.761, 5.748, 3.503], [3.841, 5.765, 4.915], [3.829, 3.833, 6.262], [5.737, 3.82, 7.64], [5.755, 5.775, 9.019], [3.813, 5.79, 10.401]]}}, "superlattice_before_relaxing": {"cell_A": [[7.682, 0.0, 0.0], [0.0, 7.682, 0.0], [0.0, 0.0, 33.126]], "symbols": ["Si", "Si", "Si", "Si", "Si", "Si", "Si", "Si", "Si", "Si", "Si", "Si", "Si", "Si", "Si", "Si", "Si", "Si", "Si", "Si", "Si", "Si", "Si", "Si", "Si", "Si", "Si", "Si", "Si", "Sn", "Si", "Si", "Si", "Si", "Si", "Si", "Si", "Si", "Si", "Si", "Si", "Si", "Si", "Si", "Si", "Si", "Si", "Si", "Si", "Si", "Si", "Ge", "Si", "Si", "Si", "Si", "Ge", "Ge", "Ge", "Si", "Ge", "Si", "Si", "Si", "Si", "Ge", "Ge", "Si", "Si", "Si", "Si", "Ge", "Ge", "Si", "Ge", "Si", "Si", "Si", "Ge", "Si", "Si", "Si", "Si", "Ge", "Ge", "Ge", "Ge", "Si", "Si", "Ge", "Ge", "Si", "Ge", "Si", "Ge", "Si"], "positions_A": [[0.02, 0.0, 0.713], [1.92, 0.0, 2.059], [1.92, 1.901, 3.404], [0.018, 1.9, 4.775], [0.002, 0.0, 6.18], [1.92, 0.0, 7.548], [1.92, 1.919, 8.916], [0.02, 1.902, 10.321], [0.0, 3.841, 0.688], [1.92, 3.841, 2.058], [1.92, 5.781, 3.404], [0.018, 5.782, 4.775], [0.114, 3.841, 6.075], [1.92, 3.841, 7.541], [1.92, 5.763, 8.916], [0.02, 5.78, 10.321], [3.821, 0.0, 0.713], [5.762, 0.0, 2.06], [5.762, 1.92, 3.429], [3.823, 1.9, 4.775], [3.839, 0.0, 6.18], [5.762, 0.0, 7.556], [5.762, 1.807, 9.022], [3.821, 1.902, 10.321], [3.841, 3.841, 0.688], [5.762, 3.841, 2.059], [5.762, 5.762, 3.429], [3.823, 5.782, 4.775], [3.727, 3.841, 6.075], [5.762, 3.841, 7.548], [5.762, 5.875, 9.022], [3.821, 5.78, 10.321], [0.02, 0.0, 11.692], [1.92, 0.0, 13.038], [1.92, 1.901, 14.383], [0.018, 1.9, 15.755], [0.0, 3.841, 11.667], [1.92, 3.841, 13.037], [1.92, 5.781, 14.383], [0.018, 5.782, 15.755], [3.821, 0.0, 11.692], [5.762, 0.0, 13.039], [5.762, 1.92, 14.409], [3.823, 1.9, 15.755], [3.841, 3.841, 11.667], [5.762, 3.841, 13.038], [5.762, 5.762, 14.409], [3.823, 5.782, 15.755], [0.033, 0.007, 17.13], [1.925, 0.021, 18.53], [1.949, 1.885, 19.943], [0.029, 1.89, 21.335], [0.002, 7.661, 22.746], [1.921, 7.675, 24.103], [1.9, 1.914, 25.46], [0.001, 1.896, 26.837], [7.665, 3.835, 17.131], [1.92, 3.821, 18.581], [1.921, 5.802, 19.973], [0.0, 5.789, 21.363], [0.01, 3.862, 22.747], [1.944, 3.847, 24.134], [1.927, 5.768, 25.487], [0.028, 5.786, 26.865], [3.809, 7.662, 17.147], [5.759, 7.673, 18.5], [5.731, 1.934, 19.941], [3.812, 1.915, 21.356], [3.837, 0.006, 22.73], [5.761, 0.019, 24.078], [5.782, 1.905, 25.46], [3.841, 1.891, 26.842], [3.859, 3.864, 17.148], [5.763, 3.849, 18.552], [5.761, 5.748, 19.972], [3.841, 5.765, 21.383], [3.829, 3.833, 22.731], [5.737, 3.82, 24.109], [5.755, 5.775, 25.488], [3.813, 5.79, 26.87], [0.033, 0.007, 28.235], [1.925, 0.021, 29.635], [1.949, 1.885, 31.048], [0.029, 1.89, 32.44], [7.665, 3.835, 28.236], [1.92, 3.821, 29.686], [1.921, 5.802, 31.078], [0.0, 5.789, 32.468], [3.809, 7.662, 28.252], [5.759, 7.673, 29.605], [5.731, 1.934, 31.046], [3.812, 1.915, 32.461], [3.859, 3.864, 28.253], [5.763, 3.849, 29.657], [5.761, 5.748, 31.077], [3.841, 5.765, 32.488]]}, "superlattice_after_relaxing": {"cell_A": [[7.682, 0.0, 0.0], [0.0, 7.682, 0.0], [0.0, 0.0, 33.126]], "symbols": ["Si", "Si", "Si", "Si", "Si", "Si", "Si", "Si", "Si", "Si", "Si", "Si", "Si", "Si", "Si", "Si", "Si", "Si", "Si", "Si", "Si", "Si", "Si", "Si", "Si", "Si", "Si", "Si", "Si", "Sn", "Si", "Si", "Si", "Si", "Si", "Si", "Si", "Si", "Si", "Si", "Si", "Si", "Si", "Si", "Si", "Si", "Si", "Si", "Si", "Si", "Si", "Ge", "Si", "Si", "Si", "Si", "Ge", "Ge", "Ge", "Si", "Ge", "Si", "Si", "Si", "Si", "Ge", "Ge", "Si", "Si", "Si", "Si", "Ge", "Ge", "Si", "Ge", "Si", "Si", "Si", "Ge", "Si", "Si", "Si", "Si", "Ge", "Ge", "Ge", "Ge", "Si", "Si", "Ge", "Ge", "Si", "Ge", "Si", "Ge", "Si"], "positions_A": [[-0.014, -0.02, 0.717], [1.926, -0.004, 2.027], [1.922, 1.89, 3.398], [0.021, 1.897, 4.777], [0.002, -0.001, 6.183], [1.92, -0.001, 7.551], [1.92, 1.919, 8.917], [0.023, 1.901, 10.323], [0.006, 3.857, 0.722], [1.924, 3.843, 2.076], [1.924, 5.79, 3.404], [0.02, 5.784, 4.776], [0.117, 3.84, 6.074], [1.92, 3.841, 7.542], [1.92, 5.762, 8.917], [0.024, 5.781, 10.323], [3.854, 0.002, 0.691], [5.755, 0.001, 2.081], [5.76, 1.922, 3.442], [3.819, 1.896, 4.779], [3.839, 0.0, 6.186], [5.762, -0.0, 7.559], [5.762, 1.804, 9.027], [3.818, 1.901, 10.324], [3.834, 3.837, 0.698], [5.757, 3.838, 2.069], [5.757, 5.759, 3.438], [3.821, 5.784, 4.782], [3.724, 3.84, 6.076], [5.762, 3.84, 7.55], [5.761, 5.877, 9.027], [3.817, 5.781, 10.324], [0.03, -0.0, 11.698], [1.92, 0.001, 13.074], [1.921, 1.93, 14.406], [-0.003, 1.901, 15.753], [-0.001, 3.841, 11.664], [1.919, 3.84, 13.028], [1.917, 5.753, 14.402], [0.002, 5.783, 15.76], [3.811, -0.0, 11.7], [5.763, -0.0, 13.02], [5.762, 1.91, 14.389], [3.845, 1.904, 15.75], [3.842, 3.841, 11.666], [5.763, 3.842, 13.036], [5.765, 5.773, 14.393], [3.839, 5.782, 15.745], [0.029, 0.005, 17.134], [1.933, 0.019, 18.517], [1.952, 1.884, 19.936], [0.031, 1.889, 21.331], [0.003, 7.661, 22.744], [1.92, 7.675, 24.101], [1.9, 1.914, 25.456], [0.002, 1.896, 26.832], [7.66, 3.839, 17.142], [1.927, 3.824, 18.577], [1.926, 5.804, 19.97], [0.001, 5.791, 21.358], [0.01, 3.863, 22.743], [1.944, 3.847, 24.132], [1.927, 5.769, 25.484], [0.029, 5.786, 26.86], [3.814, 7.681, 17.115], [5.752, 7.678, 18.495], [5.728, 1.933, 19.943], [3.811, 1.915, 21.357], [3.837, 0.007, 22.731], [5.761, 0.02, 24.076], [5.782, 1.906, 25.457], [3.84, 1.889, 26.839], [3.865, 3.847, 17.133], [5.757, 3.848, 18.554], [5.757, 5.751, 19.969], [3.841, 5.766, 21.386], [3.829, 3.834, 22.731], [5.737, 3.82, 24.107], [5.754, 5.776, 25.486], [3.811, 5.792, 26.868], [0.034, 0.008, 28.23], [1.92, 0.022, 29.64], [1.945, 1.888, 31.056], [0.019, 1.915, 32.454], [7.667, 3.834, 28.23], [1.919, 3.82, 29.685], [1.914, 5.798, 31.081], [-0.004, 5.763, 32.486], [3.808, 7.662, 28.254], [5.764, 7.673, 29.602], [5.735, 1.938, 31.038], [3.822, 1.917, 32.453], [3.858, 3.864, 28.25], [5.765, 3.85, 29.648], [5.769, 5.744, 31.072], [3.845, 5.763, 32.474]]}, "run_times": ["r²SCAN+rVV10 relaxation of a strained layer in VASP, 2 runs (32 atoms): 949 to 1,036 s each on 16 vCPUs (AMD EPYC, Intel Xeon).", "r²SCAN and HSE06 levels of a strained layer in VASP, 2 runs (32 atoms): 376 to 1,057 s each on 16 vCPUs (Intel Xeon).", "r²SCAN levels of a strained layer, without and with spin–orbit coupling, in VASP, 2 runs (32 atoms): 212 to 632 s each on 16 vCPUs (AMD EPYC, Intel Xeon).", "r²SCAN relaxation of the superlattice in VASP (96 atoms): 468 s on 60 vCPUs (Intel Xeon)."]}